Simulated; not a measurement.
{"material": "amorphous SiO₂/largely crystalline HfO₂ with an oxide layer of 75% B and 25% In", "family": "dipole layers between amorphous silica and largely crystalline hafnia", "design": {"dopant": "B", "codopant": "In", "share": 25}, "added_cations_1e14_per_cm2": {"B": 5.44, "In": 1.81}, "method": "Learned potentials made this structure. NEP89 quenched the two films, and PET-MAD relaxed them, and then, with every mass set to 25 u, melted the middle of the stack at 5000 K, held it at 3200 K for 4.5 ps, cooled it to 1400 K in 9 ps and then to 100 K, and relaxed it. r²SCAN at 500 eV (PAW, Γ point, dipole correction) then relaxed it for up to 12 steps, towards 0.12 eV/Å. Atoms tagged 0 stayed where the potentials put them, and those tagged 2 moved as one body. The undoped stacks' and crystalline oxides' values were calculated beforehand in the DFT code, with the same PAW files. A threshold shift is the vacuum step of a blank, which is the same stack with a layer of HfO₂, less this stack's.", "check_against_measurements": "This method missed its check: for six elements, differences between mean shifts were 0.32 V off, where 0.25 was allowed and predicting no change gives 0.44. That supports a large change's direction, and not its size. The other quantities are unchecked. No measured shift was compared for B. No measured shift was compared for In.", "limits": "There is no silicon channel, gate metal or fixed charge, and the layer was put at the interface by hand. The potentials have no explicit long-range electrostatics. PET-MAD's energies favour large dipoles more than r²SCAN's do, so it probably exaggerates differences between layers. The slab's free faces can set its gap. The melt's height is fixed by an assumed volume for each oxide, which the added thickness mostly repeats.", "note": "This is one small glass. Its step scatters from glass to glass by 0.6 to 1.2 V, depending on the layer, so only the mean of many is a prediction. A state's shares are as the DFT code divides it among the atoms, and another division would give other shares.", "zero_of_the_shifts": "The blank only adds HfO₂ to HfO₂, which should shift nothing, yet its vacuum step lies 0.26 ± 0.05 V from that of the stack with no layer, for an unknown cause. So the zero of these shifts is unsure by about that much, and those from the blank were mostly more negative than the measured ones. This layer's mean shift is negative from the blank and positive from the stack with no layer, so the calculation doesn't show which way it moves a threshold.", "threshold_shift_of_all_cells_V": {"mean": -0.153, "standard_error": 0.076, "cells": 126, "mean_from_the_stack_with_no_layer": 0.111}, "r2SCAN": {"vacuum_step_hafnia_less_silica_eV": -1.432, "slab_gap_eV": 3.53, "highest_filled_state_shares": {"O": 0.94, "Si": 0.0, "Hf": 0.03, "B": 0.02, "In": 0.01}, "lowest_empty_state_shares": {"O": 0.48, "Si": 0.0, "Hf": 0.48, "B": 0.0, "In": 0.04}, "threshold_shift_V": 0.066, "largest_force_left_eV_per_angstrom": 0.089, "dopants": {"B": {"effective_coordination_number": 2.97, "oxygen_bond_angstrom": 1.366, "share_of_its_oxygens_on_Si": 0.18, "share_of_its_oxygens_on_Hf": 0.76}, "In": {"effective_coordination_number": 3.79, "oxygen_bond_angstrom": 2.059, "share_of_its_oxygens_on_Si": 0.12, "share_of_its_oxygens_on_Hf": 0.75}}, "Si_O_Si_bridges": 45, "oxygens_on_one_Si": 6, "O_O_bonds": 0}, "structure_from_the_learned_potentials": {"cell_angstrom": [10.5, 10.5, 29.0], "elements": "O O O O O Si Si O Si Si Si Si O O O O O O Si O O O Si O Si Si O Si Si O O O O O O Si O O O O Si O O O O Si Si Si O O O Si Si Si O O O O O O O Si O O O Si O O Si Si O O Hf O O O Hf Hf O O O O Hf O O Hf O O Hf O Hf O O O Hf O O O O O Hf Hf O O O O O O O Hf O O O O O O O Hf Hf Hf Hf O O O O O Hf O O Hf Hf O O Hf Hf O O Hf Hf O Hf Hf O O B O O O B B O B B O O O O O In O O In B O", "tags": "00011101110100101100001110110011101000110001010010101100001001111000111112211211212111211122221112222112222221121112112221112222221211211211122111111111111111111111", "positions_angstrom": [[0.65, 7.372, 8.815], [7.923, 1.244, 9.043], [8.606, 9.774, 6.03], [0.672, 3.257, 15.07], [2.399, 0.676, 11.372], [8.018, 6.62, 10.172], [7.054, 9.508, 6.473], [6.825, 6.546, 11.285], [8.191, 2.805, 9.368], [5.521, 5.695, 11.742], [3.577, 5.791, 7.405], [1.171, 7.285, 14.199], [9.646, 9.429, 8.338], [1.666, 3.479, 5.478], [8.874, 7.983, 10.298], [0.365, 2.667, 7.576], [0.325, 3.999, 12.35], [2.393, 5.583, 11.445], [6.63, 6.561, 7.208], [2.725, 1.775, 7.1], [2.504, 6.864, 6.806], [7.392, 6.573, 8.653], [3.018, 2.137, 11.7], [2.886, 3.224, 10.478], [6.963, 3.256, 11.973], [6.426, 0.661, 8.781], [5.752, 0.404, 10.237], [9.539, 4.16, 11.384], [10.016, 9.482, 6.77], [9.395, 3.806, 5.706], [9.568, 3.069, 10.176], [9.155, 5.524, 10.598], [5.526, 9.983, 12.819], [0.58, 0.2, 6.587], [6.949, 1.674, 12.348], [1.262, 1.297, 7.59], [8.175, 3.65, 8.019], [7.003, 2.709, 5.779], [6.968, 3.333, 10.329], [4.774, 5.17, 10.415], [0.353, 3.848, 6.43], [1.536, 0.612, 9.018], [5.041, 6.431, 7.497], [4.544, 1.862, 12.024], [3.737, 4.37, 6.66], [2.843, 6.465, 12.726], [5.783, 1.675, 6.089], [3.136, 2.977, 6.095], [8.385, 3.82, 12.452], [4.432, 2.27, 5.362], [10.196, 6.724, 14.026], [7.929, 3.869, 6.432], [3.206, 4.816, 10.274], [1.117, 0.216, 10.526], [6.676, 9.743, 8.046], [6.801, 7.912, 6.303], [5.627, 1.62, 7.723], [6.175, 0.134, 5.647], [4.469, 6.601, 12.602], [0.434, 5.36, 7.047], [0.163, 8.031, 6.353], [10.203, 8.467, 9.524], [0.743, 9.162, 10.538], [5.887, 4.327, 12.547], [1.947, 7.833, 12.806], [0.928, 6.899, 7.259], [2.892, 5.455, 8.837], [7.207, 5.324, 6.322], [5.694, 0.735, 11.842], [0.808, 2.944, 13.486], [2.329, 2.661, 13.064], [2.261, 5.978, 14.209], [10.099, 1.4, 15.879], [1.582, 0.363, 21.626], [10.326, 8.468, 23.636], [4.956, 1.634, 17.642], [5.06, 3.566, 17.019], [3.329, 1.779, 22.109], [10.42, 1.494, 13.538], [3.285, 3.464, 16.182], [6.831, 0.41, 23.58], [5.382, 7.395, 15.152], [10.327, 7.028, 22.112], [9.22, 10.126, 15.234], [8.589, 4.795, 18.52], [7.96, 9.253, 16.611], [5.078, 8.142, 21.822], [3.483, 6.674, 19.966], [1.63, 9.815, 19.663], [1.27, 0.292, 15.775], [5.079, 9.616, 23.21], [8.59, 5.614, 21.626], [3.328, 0.41, 23.582], [8.575, 8.14, 21.824], [5.134, 9.278, 14.67], [3.762, 9.711, 19.58], [8.105, 7.167, 16.802], [6.825, 8.468, 23.638], [5.078, 2.894, 21.819], [6.83, 5.659, 23.581], [5.079, 4.365, 23.209], [1.588, 4.029, 16.812], [8.619, 2.498, 15.202], [10.331, 5.659, 23.586], [3.329, 5.661, 23.584], [3.329, 8.47, 23.636], [8.59, 0.362, 21.626], [1.581, 5.613, 21.627], [10.331, 0.408, 23.584], [1.525, 6.439, 18.971], [8.75, 0.672, 17.568], [8.579, 2.891, 21.824], [7.894, 8.508, 14.351], [10.266, 6.76, 19.876], [5.401, 4.124, 18.924], [1.578, 8.141, 21.825], [8.557, 8.74, 18.483], [3.946, 4.29, 20.063], [3.327, 7.03, 22.111], [6.826, 7.03, 22.112], [1.579, 9.615, 23.211], [1.741, 8.284, 18.468], [6.976, 1.667, 19.895], [10.25, 9.69, 20.099], [5.083, 0.367, 21.625], [10.33, 3.218, 23.633], [8.579, 9.614, 23.211], [6.827, 3.22, 23.635], [1.581, 2.891, 21.822], [1.581, 4.364, 23.211], [8.46, 6.67, 18.876], [3.331, 3.219, 23.635], [0.984, 5.853, 17.148], [5.041, 0.838, 19.355], [6.828, 1.781, 22.11], [2.424, 4.45, 18.776], [3.6, 2.22, 20.078], [8.582, 4.365, 23.21], [5.073, 8.109, 19.35], [6.75, 7.019, 19.934], [8.514, 10.418, 19.534], [10.33, 1.778, 22.109], [5.08, 5.615, 21.625], [3.282, 9.689, 15.083], [9.948, 0.62, 12.561], [1.405, 1.014, 18.701], [7.589, 4.647, 14.914], [10.328, 0.873, 11.282], [0.355, 1.839, 18.72], [8.772, 9.522, 14.069], [5.121, 5.49, 16.518], [1.948, 9.682, 15.391], [5.167, 6.808, 16.377], [6.248, 9.986, 16.095], [9.172, 10.025, 12.861], [1.234, 8.481, 15.281], [5.023, 7.642, 17.491], [0.165, 2.638, 17.566], [8.411, 6.444, 14.907], [7.037, 3.208, 16.72], [9.884, 1.899, 19.705], [8.087, 2.898, 18.594], [7.789, 3.494, 15.569], [6.38, 9.722, 19.327]]}, "structure_after_r2SCAN": {"cell_angstrom": [10.5, 10.5, 29.0], "elements": "O O O O O Si Si O Si Si Si Si O O O O O O Si O O O Si O Si Si O Si Si O O O O O O Si O O O O Si O O O O Si Si Si O O O Si Si Si O O O O O O O Si O O O Si O O Si Si O O Hf O O O Hf Hf O O O O Hf O O Hf O O Hf O Hf O O O Hf O O O O O Hf Hf O O O O O O O Hf O O O O O O O Hf Hf Hf Hf O O O O O Hf O O Hf Hf O O Hf Hf O O Hf Hf O Hf Hf O O B O O O B B O B B O O O O O In O O In B O", "tags": "00011101110100101100001110110011101000110001010010101100001001111000111112211211212111211122221112222112222221121112112221112222221211211211122111111111111111111111", "positions_angstrom": [[0.65, 7.372, 8.815], [7.923, 1.244, 9.043], [8.606, 9.774, 6.03], [0.776, 3.679, 14.941], [2.541, 0.732, 11.328], [8.036, 6.657, 10.155], [7.054, 9.508, 6.473], [6.876, 6.578, 11.293], [8.213, 2.805, 9.357], [5.601, 5.715, 11.797], [3.577, 5.791, 7.405], [1.342, 7.718, 14.18], [9.646, 9.429, 8.338], [1.666, 3.479, 5.478], [8.895, 8.015, 10.303], [0.365, 2.667, 7.576], [0.441, 4.184, 12.2], [2.484, 5.767, 11.502], [6.63, 6.561, 7.208], [2.725, 1.775, 7.1], [2.504, 6.864, 6.806], [7.392, 6.573, 8.653], [3.074, 2.232, 11.656], [2.852, 3.343, 10.48], [7.063, 3.283, 11.964], [6.426, 0.661, 8.781], [5.727, 0.436, 10.212], [9.607, 4.21, 11.292], [10.016, 9.482, 6.77], [9.395, 3.806, 5.706], [9.614, 3.095, 10.109], [9.176, 5.554, 10.519], [5.471, 10.129, 12.762], [0.58, 0.2, 6.587], [7.009, 1.7, 12.322], [1.262, 1.297, 7.59], [8.175, 3.65, 8.019], [7.003, 2.709, 5.779], [7.011, 3.362, 10.325], [4.804, 5.209, 10.485], [0.353, 3.848, 6.43], [1.536, 0.612, 9.018], [5.041, 6.431, 7.497], [4.626, 2.045, 11.932], [3.737, 4.37, 6.66], [2.971, 6.638, 12.79], [5.783, 1.675, 6.089], [3.136, 2.977, 6.095], [8.518, 3.79, 12.396], [4.432, 2.27, 5.362], [10.334, 7.277, 13.964], [7.929, 3.869, 6.432], [3.223, 4.927, 10.319], [1.21, 0.261, 10.545], [6.676, 9.743, 8.046], [6.801, 7.912, 6.303], [5.627, 1.62, 7.723], [6.175, 0.134, 5.647], [4.593, 6.587, 12.728], [0.434, 5.36, 7.047], [0.163, 8.031, 6.353], [10.229, 8.496, 9.533], [0.736, 9.228, 10.566], [6.026, 4.358, 12.59], [2.231, 8.1, 12.808], [0.928, 6.899, 7.259], [2.892, 5.455, 8.837], [7.207, 5.324, 6.322], [5.711, 0.851, 11.784], [0.919, 3.211, 13.402], [2.417, 2.778, 13.03], [2.288, 6.286, 14.289], [10.196, 1.895, 15.86], [1.599, 1.143, 21.495], [10.343, 9.248, 23.505], [5.027, 2.24, 17.489], [5.17, 4.15, 16.88], [3.346, 2.559, 21.978], [10.502, 1.806, 13.53], [3.393, 4.127, 16.043], [6.847, 1.19, 23.45], [5.409, 7.94, 15.071], [10.344, 7.808, 21.981], [9.345, 10.59, 15.228], [8.706, 5.45, 18.494], [8.039, 9.8, 16.595], [5.094, 8.922, 21.691], [3.5, 7.41, 19.824], [1.649, 10.506, 19.562], [1.335, 0.756, 15.831], [5.095, 10.396, 23.08], [8.606, 6.394, 21.496], [3.345, 1.19, 23.451], [8.592, 8.92, 21.694], [5.196, 9.815, 14.699], [3.776, 10.419, 19.472], [8.216, 7.723, 16.82], [6.841, 9.248, 23.508], [5.095, 3.674, 21.688], [6.847, 6.439, 23.45], [5.095, 5.145, 23.078], [1.669, 4.708, 16.579], [8.661, 2.889, 15.127], [10.348, 6.439, 23.455], [3.345, 6.441, 23.453], [3.346, 9.25, 23.506], [8.606, 1.142, 21.496], [1.598, 6.393, 21.496], [10.347, 1.188, 23.453], [1.557, 7.139, 18.782], [8.874, 1.25, 17.511], [8.596, 3.671, 21.693], [7.984, 8.963, 14.408], [10.343, 7.472, 19.767], [5.464, 4.75, 18.793], [1.595, 8.921, 21.694], [8.538, 9.354, 18.505], [4.003, 5.029, 19.898], [3.344, 7.81, 21.98], [6.843, 7.81, 21.981], [1.596, 10.395, 23.08], [1.743, 8.999, 18.319], [6.994, 2.384, 19.782], [10.279, 10.386, 20.031], [5.1, 1.147, 21.495], [10.347, 3.998, 23.502], [8.596, 10.394, 23.08], [6.844, 4.0, 23.504], [1.598, 3.671, 21.691], [1.598, 5.144, 23.08], [8.498, 7.301, 18.899], [3.348, 3.999, 23.505], [1.004, 6.519, 16.974], [5.052, 1.544, 19.248], [6.844, 2.561, 21.98], [2.514, 5.18, 18.575], [3.63, 2.96, 19.946], [8.599, 5.145, 23.08], [5.096, 8.82, 19.244], [6.732, 7.715, 19.848], [8.539, 11.079, 19.454], [10.347, 2.558, 21.978], [5.096, 6.395, 21.494], [3.388, 10.283, 15.157], [10.103, 0.882, 12.575], [1.446, 1.714, 18.623], [7.933, 5.13, 14.743], [10.534, 1.076, 11.307], [0.422, 2.572, 18.618], [8.903, 9.922, 14.103], [5.312, 6.079, 16.462], [2.054, 10.185, 15.415], [5.268, 7.392, 16.318], [6.378, 10.583, 16.037], [9.336, 10.296, 12.871], [1.425, 8.954, 15.209], [5.096, 8.254, 17.402], [0.254, 3.33, 17.44], [8.606, 6.97, 14.952], [7.181, 3.86, 16.626], [9.943, 2.654, 19.597], [8.157, 3.579, 18.523], [7.963, 3.992, 15.458], [6.386, 10.429, 19.245]]}, "run_times": ["melt and quench of 2 cells with the learned potential PET-MAD, 64 runs (164 atoms): 2,029 to 5,369 s each on 4 vCPUs (AMD EPYC, Intel Xeon).", "r²SCAN relaxation, 127 runs (164 atoms): 110 to 740 s each on 16 vCPUs (AMD EPYC, Intel Xeon).", "HSE06 single point, 4 runs (164 atoms): 589 to 679 s each on 16 vCPUs (AMD EPYC)."]}